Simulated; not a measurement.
{"subject": "A step of wet etching: the Ge–O bond of Ge(OH)₃–OGe(OH)₃, attacked in water by F⁻, with no further water molecules", "context": "The cluster is a free molecule that stands for one site of GeO₂, with no lattice to hold it. The etchant is met in ammonium fluoride and buffered HF. Clusters and etchants are crossed systematically, so this needn't be a workable etch, and one step's rate isn't a film's etch rate.", "cluster_smiles": "[OH][Ge]([OH])([OH])[O:2][Ge:1]([OH])([OH])[OH]", "etchant_smiles": "[F-:3]", "numbered_atoms": "1 is the centre, 2 leaves it, and 3 or an atom like it attacks. Protons on N, O, S and halogens are free to move, so the names are of the starting forms.", "total_charge": -1, "method": {"search": "A learned potential (OrbMol-v2), with a correction for the solvent that we fitted to DFT, searched at random for the complexes, intermediates and saddles, with protons passing directly or by way of the other molecules. It kept only paths on which the named etchant breaks the named bond, though a water may bind the centre too, and which leave the cluster's other bonds whole. So an attack by another of the molecules, on another bond or on a capping group may be faster. Most of that search ran on a quicker network that we taught to copy the potential, which then refined the lowest. All structures are closed shells, so no path by way of radicals, or of the solid's own electrons and holes, was searched.", "structures_and_vibrations": "B3LYP-D4 in PySCF, in a C-PCM continuum of water with SMD's radii (but at least 2 Å for metals), then converged the lowest candidates, followed each saddle downhill to both its ends by relaxations in short steps, and gave the vibrations, by differences of its forces. Its basis is def2-SVP on H to F, and def2-TZVP on heavier atoms without the main groups' f functions, with diffuse functions on N, chalcogens and halogens. Every structure, vibration and energy here is from DFT or beyond. ", "energies": "Final energies are single points by PySCF, in the def2-TZVPD basis with density fitting, in SMD's continuum of water at 25 °C, with SMD18's radii for Br and I and at least 2 Å for each metal. Elements past Kr have def2's scalar-relativistic core potentials, and there is no other relativity, no spin–orbit coupling and no counterpoise correction. The second continuum is C-PCM, with 1.2 times the van der Waals radii (1.32 Å for H, and at least 2.4 Å for metals) and no surface tensions. The values in a vacuum are on the same structures. There most ions with two or more negative charges don't bind their last electrons, which only the basis holds in. CCSD(T) is a composite estimate of its basis limit in a vacuum, with ωB97M-V's solvation energy added: Hartree–Fock in quadruple zeta, MP2's correlation extrapolated from triple and quadruple zeta (both by PySCF), and Psi4's DLPNO-CCSD(T) less its local MP2 in triple zeta, with its normal cut-offs, but for a tight one on pairs and looser ones on triples. The bases are jun-cc-pV(n+d)Z for H, B to F and Al to Cl, cc-pwCVnZ for the d block, and aug-cc-pwCVnZ less its highest diffuse shell for the heavier p block, with core potentials from Cu on. The d block's outer cores and the heavier p block's d shells are correlated, and other cores are frozen. On 14 small reactions of ours, the local approximation was 0.014 eV (0.6% of their mean size) from canonical CCSD(T) on average, and at most 0.04 eV (3%), and bound every complex a little too weakly.", "charges_and_bond_orders": "Charges, Wiberg's bond orders (both in intrinsic atomic orbitals) and frontier levels are ωB97M-V's in SMD. Atoms are numbered by their lines in that point's own structure, and angles are in degrees.", "free_energies": "A free energy adds to each method's energy the zero-point and thermal terms of a rigid rotor and harmonic oscillator, with Grimme's free-rotor entropy for soft modes, at 1 mol/L. Each state is the lowest arrangement that was found for it, with no symmetry number or entropy of conformers, so values are for one bond. Changes of conformer and of hydrogen bonds, the moves of protons away from an intermediate's centre or within the reactants' and products' complexes, and a metal's uptake of water are all taken to be fast.", "barriers_and_rates": "The barrier is the largest rise in free energy along the path, from the separate reactants, their complex, or any intermediate that is reached before that rise's top. B3LYP-D4, with estimated thermal terms, judges which minima off the path are so reached. But where such a minimum seemed deep enough to raise the barrier, and its way in lay within about 30 kJ/mol of that top, ωB97M-V at 25 °C settles it for all methods. Every method's barrier is along the path that is lowest by ωB97M-V, which needn't be its own lowest. Rates are Eyring's, with no tunnelling or recrossing. The continuum is that of pure water at 25 °C at every temperature, which is a rough stand-in for a hot or concentrated bath, and its own entropy is counted in the energy. Bringing molecules together costs a gas's entropy here, so a barrier from the separate reactants probably grows too fast with temperature, by roughly 15 kJ/mol in 100 K, and these rates give no reliable activation energy."}, "known_errors": "These calculations missed their check against measurements, in every method. On 31 measured rates of molecules in water, ωB97M-V's barriers are 13 kJ/mol (17%) off on average, which is over a hundredfold in rate. It orders 49 of 53 clearly different pairs of molecules' rates rightly, but its differences are about as far off as the measured ones are large. Against 19 etch rates of Si, Ge and their compounds, each taken as one site's barrier, it's 27 kJ/mol (30%) off, and orders only 16 of 21 clear pairs rightly, so it doesn't predict selectivities. Its 22 activation energies are 30 kJ/mol (51%) too low on average. No molecule tested an oxidation, fluoride's attack on Si, or any bond of Si or Ge but Si–O, and nothing tested HfO₂, ZrO₂, a low-k film or any III–V compound but AlN. The continuum alone hydrates a small ion too weakly, so with few waters the separate reactants lie too high, by tens of kJ/mol where there are none, and the levels above them are too low. The barrier can still be much higher, with so little water to carry a proton or hydrate the group that leaves. In our own tests, three new searches in place of the one, with an earlier and less thorough way of following them up, moved 102 barriers by 4 kJ/mol (6%) on average, 13 of them by over 10, and by at most 26. Converging and vibrating the structures again in a triple-zeta basis on every atom moved 21 smaller cases' barriers by 1.2 kJ/mol (1.4%) on average, and by at most 4. The forces leave out the grid's response. Adding it, on a finer grid, moved 34 structures' free energies by 0.3 kJ/mol on average (0.4% of a typical barrier), and by at most 3.", "separate_reactants": {"about": "The zero of every level is the cluster alone at 1 mol/L, and the etchant together with its waters at 1 mol/L, each in the continuum.", "cluster": {"centre": "Ge6", "centre's_charge": 1.8, "centre's_neighbours": [{"atoms": "Ge6–O5", "group": "O(Ge), which leaves", "length_ang": 1.78, "bond_order": 0.73, "charge": -0.94, "hydrogen_bonds_accepted": 0}, {"atoms": "Ge6–O7", "group": "OH", "length_ang": 1.769, "bond_order": 0.79, "charge": -0.87, "hydrogen_bonds_accepted": 0, "angle_from_the_leaving_atom": 110}, {"atoms": "Ge6–O8", "group": "OH", "length_ang": 1.774, "bond_order": 0.78, "charge": -0.88, "hydrogen_bonds_accepted": 0, "angle_from_the_leaving_atom": 110}, {"atoms": "Ge6–O9", "group": "OH", "length_ang": 1.768, "bond_order": 0.79, "charge": -0.87, "hydrogen_bonds_accepted": 0, "angle_from_the_leaving_atom": 111}], "highest_filled_eV": -11.494, "lowest_empty_eV": 0.254}, "etchant_with_its_waters": {"molecules": "F⁻", "highest_filled_eV": -10.196}}, "mechanism": "associative: the centre takes a new group, and the bond breaks afterwards", "lowest_path_found": [{"point": "the reactants' complex", "molecules": "Ge₂H₆O₇ + F⁻", "free_energy_at_25_C_kJ_per_mol": {"ωB97M-V": -58.5, "PBE0-D3(BJ)": -64.2, "r²SCAN-D4": -72.6, "LC-ωPBE-D3(BJ)": -54.8, "ωB97M-V in C-PCM": -63.6}, "energy_without_thermal_terms_by_ωB97M-V_kJ_per_mol": -90.6, "centre": "Ge6", "centre's_charge": 1.78, "centre's_neighbours": [{"atoms": "Ge6–O5", "group": "O(Ge), which leaves", "length_ang": 1.779, "bond_order": 0.73, "charge": -0.95, "hydrogen_bonds_accepted": 0}, {"atoms": "Ge6–O7", "group": "OH", "length_ang": 1.751, "bond_order": 0.85, "charge": -0.91, "hydrogen_bonds_accepted": 0, "angle_from_the_leaving_atom": 113}, {"atoms": "Ge6–O8", "group": "OH", "length_ang": 1.794, "bond_order": 0.73, "charge": -0.86, "hydrogen_bonds_accepted": 1, "angle_from_the_leaving_atom": 102}, {"atoms": "Ge6–O9", "group": "OH", "length_ang": 1.771, "bond_order": 0.79, "charge": -0.86, "hydrogen_bonds_accepted": 0, "angle_from_the_leaving_atom": 110}]}, {"point": "saddle 1", "what": "Between the two ends of its descents, Ge6–F10 forms.", "unstable_mode_per_cm": "121i", "that_mode_mostly_changes": ["Ge6–F10"], "free_energy_at_25_C_kJ_per_mol": {"ωB97M-V": -55.6, "PBE0-D3(BJ)": -54.2, "r²SCAN-D4": -67.6, "LC-ωPBE-D3(BJ)": -48.2, "ωB97M-V in C-PCM": -61.3}, "energy_without_thermal_terms_by_ωB97M-V_kJ_per_mol": -89.6, "centre": "Ge6", "centre's_charge": 1.76, "centre's_neighbours": [{"atoms": "Ge6–O5", "group": "O(Ge), which leaves", "length_ang": 1.783, "bond_order": 0.72, "charge": -0.95, "hydrogen_bonds_accepted": 0}, {"atoms": "Ge6–O7", "group": "OH", "length_ang": 1.777, "bond_order": 0.77, "charge": -0.88, "hydrogen_bonds_accepted": 0, "angle_from_the_leaving_atom": 114}, {"atoms": "Ge6–O8", "group": "OH", "length_ang": 1.791, "bond_order": 0.73, "charge": -0.89, "hydrogen_bonds_accepted": 0, "angle_from_the_leaving_atom": 104}, {"atoms": "Ge6–O9", "group": "OH", "length_ang": 1.784, "bond_order": 0.75, "charge": -0.88, "hydrogen_bonds_accepted": 0, "angle_from_the_leaving_atom": 114}, {"atoms": "Ge6–F10", "group": "F", "length_ang": 2.477, "bond_order": 0.14, "charge": -0.72, "hydrogen_bonds_accepted": 1, "angle_from_the_leaving_atom": 86}]}, {"point": "intermediate 1", "what": "an adduct", "molecules": "Ge₂H₆O₇F⁻", "free_energy_at_25_C_kJ_per_mol": {"ωB97M-V": -79.9, "PBE0-D3(BJ)": -74.7, "r²SCAN-D4": -91.0, "LC-ωPBE-D3(BJ)": -69.7, "ωB97M-V in C-PCM": -86.0}, "energy_without_thermal_terms_by_ωB97M-V_kJ_per_mol": -118.6, "centre": "Ge6", "centre's_charge": 1.75, "centre's_neighbours": [{"atoms": "Ge6–O5", "group": "O(Ge), which leaves", "length_ang": 1.881, "bond_order": 0.56, "charge": -0.98, "hydrogen_bonds_accepted": 0}, {"atoms": "Ge6–O7", "group": "OH", "length_ang": 1.821, "bond_order": 0.68, "charge": -0.86, "hydrogen_bonds_accepted": 1, "angle_from_the_leaving_atom": 91}, {"atoms": "Ge6–O8", "group": "OH", "length_ang": 1.804, "bond_order": 0.72, "charge": -0.89, "hydrogen_bonds_accepted": 0, "angle_from_the_leaving_atom": 91}, {"atoms": "Ge6–O9", "group": "OH", "length_ang": 1.808, "bond_order": 0.71, "charge": -0.9, "hydrogen_bonds_accepted": 0, "angle_from_the_leaving_atom": 91}, {"atoms": "Ge6–F10", "group": "F", "length_ang": 1.879, "bond_order": 0.47, "charge": -0.66, "hydrogen_bonds_accepted": 0, "angle_from_the_leaving_atom": 179}]}, {"point": "saddle 2", "what": "Between the two ends of its descents, Ge6–O5 breaks.", "unstable_mode_per_cm": "29i", "that_mode_mostly_changes": ["O5–Ge6"], "free_energy_at_25_C_kJ_per_mol": {"ωB97M-V": -17.2, "PBE0-D3(BJ)": -20.1, "r²SCAN-D4": -32.4, "LC-ωPBE-D3(BJ)": -7.5, "ωB97M-V in C-PCM": -22.6}, "energy_without_thermal_terms_by_ωB97M-V_kJ_per_mol": -50.7, "centre": "Ge6", "centre's_charge": 1.83, "centre's_neighbours": [{"atoms": "Ge6–O5", "group": "O(Ge), which leaves", "length_ang": 2.9, "bond_order": 0.05, "charge": -1.05, "hydrogen_bonds_accepted": 2}, {"atoms": "Ge6–O7", "group": "OH", "length_ang": 1.765, "bond_order": 0.8, "charge": -0.89, "hydrogen_bonds_accepted": 0, "angle_from_the_leaving_atom": 99}, {"atoms": "Ge6–O8", "group": "OH", "length_ang": 1.771, "bond_order": 0.78, "charge": -0.9, "hydrogen_bonds_accepted": 0, "angle_from_the_leaving_atom": 65}, {"atoms": "Ge6–O9", "group": "OH", "length_ang": 1.771, "bond_order": 0.78, "charge": -0.9, "hydrogen_bonds_accepted": 0, "angle_from_the_leaving_atom": 64}, {"atoms": "Ge6–F10", "group": "F", "length_ang": 1.759, "bond_order": 0.63, "charge": -0.58, "hydrogen_bonds_accepted": 0, "angle_from_the_leaving_atom": 159}]}, {"point": "the products' complex", "molecules": "GeH₄O₄ + GeH₂O₃F⁻", "free_energy_at_25_C_kJ_per_mol": {"ωB97M-V": -29.3, "PBE0-D3(BJ)": -33.0, "r²SCAN-D4": -44.8, "LC-ωPBE-D3(BJ)": -20.1, "ωB97M-V in C-PCM": -24.1}, "energy_without_thermal_terms_by_ωB97M-V_kJ_per_mol": -62.4, "centre": "Ge6", "centre's_charge": 1.74, "centre's_neighbours": [{"atoms": "Ge6–O5", "group": "OH(Ge), which leaves", "length_ang": 3.713, "bond_order": 0, "charge": -0.85, "hydrogen_bonds_accepted": 1}, {"atoms": "Ge6–O7", "group": "OH", "length_ang": 1.781, "bond_order": 0.75, "charge": -0.9, "hydrogen_bonds_accepted": 0}, {"atoms": "Ge6–O8", "group": "O", "length_ang": 1.703, "bond_order": 1.1, "charge": -1.06, "hydrogen_bonds_accepted": 1}, {"atoms": "Ge6–O9", "group": "OH", "length_ang": 1.78, "bond_order": 0.77, "charge": -0.87, "hydrogen_bonds_accepted": 0}, {"atoms": "Ge6–F10", "group": "F", "length_ang": 1.817, "bond_order": 0.53, "charge": -0.6, "hydrogen_bonds_accepted": 1}]}], "barrier": {"at_25_C_kJ_per_mol": {"ωB97M-V": 62.7, "PBE0-D3(BJ)": 54.6, "r²SCAN-D4": 58.6, "LC-ωPBE-D3(BJ)": 62.2, "ωB97M-V in C-PCM": 63.3}, "range_over_the_methods_kJ_per_mol": 8.7, "that_range_as_percent_of_ωB97M-V's_barrier": 14, "by_ωB97M-V_it_runs": "from intermediate 1 to saddle 2", "its_parts_by_ωB97M-V_kJ_per_mol": {"energy_in_a_vacuum": 59.4, "the_continuum": 8.5, "zero_point_energy": -3.8, "thermal_enthalpy": -1.1, "minus_T_times_entropy": -0.2}, "the_same_rise_by_the_structures'_B3LYP-D4_kJ_per_mol": 50.8}, "rates": [{"celsius": 25, "barrier_by_ωB97M-V_kJ_per_mol": 62.7, "log10_of_the_rate_per_second_with_1_mol_per_L_of_etchant": {"ωB97M-V": 1.8, "PBE0-D3(BJ)": 3.2, "r²SCAN-D4": 2.5, "LC-ωPBE-D3(BJ)": 1.9, "ωB97M-V in C-PCM": 1.7}, "log10_of_the_dilute_rate_constant_from_the_separate_reactants_by_ωB97M-V_L_per_mol_s": "so high that the reactants' meeting would limit it"}, {"celsius": 80, "barrier_by_ωB97M-V_kJ_per_mol": 62.9, "log10_of_the_rate_per_second_with_1_mol_per_L_of_etchant": {"ωB97M-V": 3.6, "PBE0-D3(BJ)": 4.8, "r²SCAN-D4": 4.2, "LC-ωPBE-D3(BJ)": 3.6, "ωB97M-V in C-PCM": 3.5}}], "net_reaction": {"about": "That bond's reaction with the neutral reagent, between separate molecules in the continuum with no explicit water, each at 1 mol/L but for water, which is pure. Against eight measured equilibria, ωB97M-V's net reactions are 28 kJ/mol (109%) too favourable for the four in which HF replaces a borate's OH, and 6 (47%) off on average for the rest. Against the NBS tables (Wagman et al., J. Phys. Chem. Ref. Data 11, Suppl. 2, 1982), ωB97M-V in SMD hydrates a lone HF 14 kJ/mol (43%) too weakly, and a water 4 kJ/mol (16%) too strongly, which by itself makes the side with HF too high.", "smiles": "F + [OH][Ge]([OH])([OH])[O][Ge]([OH])([OH])[OH] >> [OH][Ge]([OH])([OH])[F] + [OH][Ge]([OH])([OH])[OH]", "free_energy_at_25_C_kJ_per_mol": {"ωB97M-V": -29.3, "PBE0-D3(BJ)": -27.7, "r²SCAN-D4": -31.4, "LC-ωPBE-D3(BJ)": -28.6, "CCSD(T)": -25.0, "ωB97M-V in C-PCM": -22.6}, "energy_without_thermal_terms_by_ωB97M-V_kJ_per_mol": -16.0}, "starts_in_the_search": 11772, "doubts": ["Some of these results are doubtful; see the notes after them."], "series": ["Ge–OGe(OH)₃, with OH or F on the centre, in which what changes is the number of F groups on the centre", "Ge(OH)₃ bound to a bridge or a halogen, in which what changes is the group that leaves", "M(OH)₃–OM(OH)₃, in which what changes is the element M", "Ge(OH)₃–OGe(OH)₃ with each etchant"], "structures_ang": {"the separate cluster": ["O -1.713 0.677 0.645", "Ge -0.489 -0.357 1.429", "O 0.066 0.239 2.997", "O -1.063 -1.975 1.843", "O 0.837 -0.387 0.258", "Ge 0.955 0.186 -1.424", "O 2.352 1.255 -1.607", "O -0.570 0.955 -1.904", "O 1.410 -1.136 -2.508", "H -2.595 0.633 1.051", "H 0.411 1.146 2.950", "H -1.401 -2.460 1.071", "H 2.268 2.072 -1.087", "H -1.192 0.974 -1.143", "H 0.725 -1.821 -2.571"], "the reactants' complex": ["O -1.377 -2.098 -0.179", "Ge -1.485 -0.414 -0.672", "O -2.545 -0.269 -2.083", "O -2.223 0.661 0.539", "O 0.140 0.228 -1.056", "Ge 1.365 0.759 0.121", "O 2.238 -0.578 0.838", "O 0.378 1.701 1.284", "O 2.593 1.750 -0.684", "F 0.737 -2.554 1.094", "H -0.519 -2.293 0.345", "H -2.452 -1.018 -2.694", "H -1.515 1.135 1.024", "H 1.632 -1.399 0.960", "H 0.791 1.788 2.159", "H 2.242 2.600 -0.997"], "saddle 1": ["O -0.521 0.283 2.781", "Ge -0.374 1.170 1.246", "O 1.265 1.735 0.926", "O -1.516 2.495 1.538", "O -0.961 0.199 -0.119", "Ge -0.210 -1.074 -1.115", "O 0.120 -0.585 -2.792", "O -1.560 -2.205 -1.444", "O 0.972 -2.072 -0.227", "F 1.857 0.288 -1.023", "H 0.108 -0.455 2.837", "H 1.609 1.207 0.124", "H -1.544 3.130 0.804", "H 0.918 -0.026 -2.736", "H -1.943 -2.566 -0.629", "H 1.778 -1.524 -0.172"], "intermediate 1": ["O -1.676 -1.168 -1.125", "Ge -1.585 0.539 -0.612", "O -2.227 1.617 -1.875", "O -2.778 0.864 0.672", "O 0.060 0.950 -0.184", "Ge 1.394 -0.168 0.530", "O 1.011 -1.469 -0.685", "O 2.663 1.064 0.175", "O 0.564 -0.206 2.137", "F 2.756 -1.264 1.219", "H -0.760 -1.531 -1.059", "H -1.713 1.560 -2.697", "H -2.564 0.394 1.494", "H 1.534 -2.264 -0.500", "H 2.242 1.833 -0.241", "H 1.079 -0.750 2.753"], "saddle 2": ["O -1.625 0.970 2.291", "Ge -1.456 0.259 0.650", "O -3.200 0.017 0.300", "O -0.698 -1.382 0.837", "O -0.538 1.139 -0.495", "Ge 2.022 -0.098 -1.066", "O 1.855 -1.539 -0.061", "O 2.109 1.423 -0.161", "O 0.892 -0.019 -2.427", "F 3.618 -0.309 -1.774", "H -0.770 1.266 2.641", "H -3.342 -0.306 -0.604", "H -1.054 -1.892 1.581", "H 0.944 -1.570 0.336", "H 1.143 1.642 -0.059", "H 0.099 0.397 -1.989"], "the products' complex": ["O 1.730 2.682 -1.718", "Ge 0.837 1.389 -0.903", "O -0.867 1.463 -1.404", "O 1.659 -0.098 -1.352", "O 0.775 1.590 0.882", "Ge -0.876 -1.733 0.763", "O -0.674 -0.566 2.094", "O 0.465 -2.113 -0.214", "O -1.802 -3.034 1.552", "F -2.103 -0.891 -0.279", "H 1.378 3.564 -1.517", "H -1.384 0.706 -1.062", "H 1.205 -0.903 -0.911", "H -0.174 0.220 1.776", "H 1.660 1.560 1.283", "H -1.829 -3.838 1.009"]}, "notes_on_the_results": {"doubts": ["For saddle 2: the surface is so flat that the vibrations don't confirm it as a saddle."]}, "run_times": ["search by a learned potential (OrbMol-v2) plus a model of solvation, 2 runs (15 to 16 atoms): 130 to 922 s each on 16 vCPUs (AMD EPYC).", "convergence of saddles, with the descents to their ends, by B3LYP-D4 in C-PCM water, in PySCF, 2 runs (16 atoms): 361 to 921 s each on 8 vCPUs (AMD EPYC, Intel Xeon).", "relaxation of the lowest candidates by B3LYP-D4 in C-PCM water, in PySCF, 4 runs (15 to 16 atoms): 229 to 366 s each on 8 vCPUs (AMD EPYC, Intel Xeon).", "vibrations by B3LYP-D4 in C-PCM water, in PySCF, 6 runs (15 to 16 atoms): 256 to 479 s each on 16 vCPUs (AMD EPYC, Intel Xeon).", "relaxation of the lowest candidates by B3LYP-D4 in C-PCM water, in PySCF, 4 runs (1 to 9 atoms): 10 to 87 s each on 4 vCPUs (AMD EPYC, Intel Xeon).", "search by a learned potential (OrbMol-v2) plus a model of solvation, 3 runs (2 to 9 atoms): 11 to 198 s each on 4 vCPUs (AMD EPYC, Intel Xeon).", "vibrations by B3LYP-D4 in C-PCM water, in PySCF, 3 runs (2 to 9 atoms): 7 to 126 s each on 4 vCPUs (AMD EPYC).", "def2-TZVPD single points in PySCF, in four functionals in SMD water, and in ωB97M-V also in C-PCM and a vacuum, 10 runs (1 to 16 atoms): 8 to 565 s each on 4 vCPUs (AMD EPYC, Intel Xeon)."]}